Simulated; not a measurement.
{"formula": "Cr2(PO4)3", "space_group": "R-3c", "property": "electric field gradients and quadrupole couplings", "method": {"name": "r²SCAN+U (U = 1 eV on Cr)", "program": "dft", "known_error": "In our tests on 74 crystals, none a known magnet or with a U, 83 quadrupole couplings lay typically 10% from the measured ones, but small ones can be far off, and in four salts with nearly degenerate d orbitals Fe's Mössbauer splittings were mostly 1.6 to 3 times too large."}, "notes": ["The gradients are for atoms at rest. Vzz is the tensor's principal value of largest size. A coupling is the size of eQVzz/h, for the isotope's tabulated quadrupole moment Q (Stone, IAEA, INDC(NDS)-0833, 2021). A site's number counts its element's sites in the structure's order.", "The gradients are those of the magnetic state, whose order, uneven filling of the orbitals or slight distortion can give a site a gradient or an asymmetry that the structure's symmetry forbids. Where it makes a site's atoms differ, the largest is given. An NQR line leaves out the hyperfine field of that order, which would split it.", "The remaining notes are on the crystal's structure and ground state.", "r²SCAN+U can choose the wrong magnetic order, or give one to a crystal that really has none."], "caution": "Some of these results are doubtful; see the notes after them.", "values": {"sites": {"Cr": {"Vzz_1e21_V_per_m2": -2.71, "asymmetry": 0.01, "isotope": "53Cr", "quadrupole_coupling_size_MHz": 9.82, "highest_NQR_line_MHz": 4.91}, "P": {"Vzz_1e21_V_per_m2": 0.96, "asymmetry": 0.39}, "O1": {"Vzz_1e21_V_per_m2": 10.1, "asymmetry": 0.19, "Vzz_axis": "towards a neighbouring P", "isotope": "17O", "quadrupole_coupling_size_MHz": 6.23, "highest_NQR_line_MHz": 1.86}, "O2": {"Vzz_1e21_V_per_m2": 8.91, "asymmetry": 0.3, "isotope": "17O", "quadrupole_coupling_size_MHz": 5.52, "highest_NQR_line_MHz": 1.63}}}, "structure": {"cell": {"a": 8.418, "c": 20.819}, "sites": [["Cr", "12c", 0, 0, 0.1386], ["P", "18e", 0.2846, 0, 0.25], ["O", "36f", 0.0173, 0.1932, 0.1895], ["O", "36f", 0.0251, 0.1898, 0.9145]], "relaxed_in": "r²SCAN+U (U = 1 eV on Cr)", "starting_structure": "a calculated one from the Alexandria database"}, "ground_state": {"method": "r²SCAN+U", "program": "dft", "energy_above_hull_meV_per_atom": 81, "magnetic_order": "ferromagnetic"}, "notes_on_the_results": {"notes": ["By Löwdin's projections, O1's p orbital along the axis of Vzz holds 1.54 electrons, and the two across it 1.75 each on average; O2's p orbital along the axis of Vzz holds 1.53 electrons, and the two across it 1.72 each on average. These counts move charge from anions to cations, so they compare only between sites with like neighbours, and to about 0.03 electron. In our tests such counts followed large changes of a gradient, but not always those of about 10%.", "At Cr and P, a coarser mesh of k-points may change the gradient by up to a quarter, or by 0.04 × 10²¹ V/m² where it is small.", "The remaining notes are on the crystal's structure and ground state.", "A distortion to a lower symmetry shifts atoms by up to 0.01 Å, which is averaged out in the structure that is given.", "The electrons with a U may settle in several states, and this is the lowest that a search found in this cell.", "The crystal comes out as a metal with its U, which suits insulators: a U favours moments, and an order of charges or orbitals that would open a gap can be missed."]}, "run_times": {"this_property": ["r²SCAN+U single point with electric field gradients, 2 runs (34 atoms, spin-polarised): 77 s (5×5×5 k-mesh) and 1.8 min (6×6×6 k-mesh) on 16 vCPUs (AMD EPYC).", "r²SCAN+U single point (34 atoms, 6×6×6 k-mesh, spin-polarised): 2.3 min on 16 vCPUs (AMD EPYC).", "Together these used 86 vCPU-minutes."]}}